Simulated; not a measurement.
{"formula": "TiO2", "space_group": "P4_2/mnm", "property": "relaxed structure and ground state", "method": {"name": "r²SCAN", "program": "dft", "in_general": "The crystal is relaxed with density functional theory in a plane-wave PAW code, using r²SCAN, a meta-GGA functional, with spin. DFT starts from a learned potential's guess (PET-MAD or PET-OMat) where that lies near the starting structure, and from the starting structure too where the guess goes far. A few collinear magnetic orders are tried wherever a moment survives, and the relaxation keeps the starting symmetry unless such an order lowers it. All this is at 0 K, for perfectly ordered crystals, without zero-point energy, spin–orbit coupling, a Hubbard U or long-range dispersion forces."}, "structure": {"cell": {"a": 4.597, "c": 2.953}, "sites": [["Ti", "2a", 0, 0, 0], ["O", "4f", 0.3046, 0.3046, 0]], "relaxed_in": "r²SCAN", "starting_structure": "a measured one from the Crystallography Open Database", "before_relaxation": {"space_group": "P4_2/mnm", "cell": {"a": 4.592, "c": 2.957}, "sites": [["Ti", "2a", 0, 0, 0], ["O", "4f", 0.305, 0.305, 0]]}}, "values": {"volume_Å3_per_atom": 10.4, "density_g_per_cm3": 4.25, "formation_energy_eV_per_atom": -3.312, "cohesive_energy_eV_per_atom": 6.77, "band_gap_eV": 2.22, "least_direct_gap_eV": 2.22, "magnetic_order": "none"}, "measured": ["Measured at 300 K: a = 4.592 Å and c = 2.957 Å (Swope et al., American Mineralogist 80, 448, 1995; COD 9001681). The relaxed volume is 0.1% larger. In the measured cell, the relaxed fractional coordinates put every atom within 0.01 Å of its measured place."], "notes_on_the_results": {"notes": ["Relaxed TiO₂: space group P4_2/mnm, 6 atoms in the primitive cell, 10.40 Å³ per atom, 4.25 g/cm³", "Neighbours: Ti has 6 O (4 at 1.95 and 2 at 1.98 Å) [TiO₆ octahedron, angles 81 to 99°]. O has 3 Ti (2 at 1.95 and 1 at 1.98 Å). The shortest Ti–Ti distance is 2.95 Å.", "Formation energy: −3.312 eV per atom, from ω-Ti (space group P6/mmm, lower in r²SCAN than its usual form) and O₂ molecules.", "Cohesive energy: 6.77 eV per atom, from free atoms. The elements' own are Ti 4.68, O 2.84. The calculated values leave out spin–orbit coupling, which lowers the cohesive energy of this crystal by 0.02 eV per atom, to 6.75. That estimate has only the changes in the elements' own cohesive energies.", "Magnetism: no moments survive from a start with parallel spins.", "Band gap (r²SCAN): 2.22 eV, direct, at Γ."]}, "run_times": {"this_calculation": ["r²SCAN single point, 2 runs (6 atoms): 4 s (576 k-points) and 5 s (144 k-points, spin-polarised) on 4 vCPUs (Intel Xeon).", "r²SCAN relaxation (6 atoms, 144 k-points, 4 steps): 5 s on 4 vCPUs (Intel Xeon).", "r²SCAN single point with band energies, 2 runs (6 atoms, 144 k-points): 3 s (bands at 13 k-points) and 4 s (bands at 106 k-points) on 4 vCPUs (Intel Xeon).", "Together these used 84 vCPU-seconds."]}}